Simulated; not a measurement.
{"formula": "CsRbPtH2", "space_group": "R3m", "property": "point defect", "of": {"defect": "H vacancy", "site": ["H", "3a", 0, 0, 0.8348]}, "method": {"name": "r²SCAN+rVV10 supercell at one k-point, searched from several starting structures in PBEsol, corrected for its size, and set against HSE06's band edges", "program": "VASP 6.6.1, with our DFT code for the band edges and the permittivity, and pydefect 0.10.1 for the correction"}, "notes": ["Charges from +3 to −1 were calculated, in a supercell of 50 atoms whose images lie 10.7 Å apart. There, at one mean-value k-point, away from Γ, VASP relaxed eleven defect structures with PBEsol, and then, with r²SCAN+rVV10, the best at each charge that the defect held. A relaxation stops, often at its first step in the second functional, once it is predicted to gain under 4 meV more in the first or 8 meV in the second, and that gain is counted. One that runs out of steps may have up to 50 meV left. The size correction (after Kumagai and Oba) uses a static permittivity of 5.5 to 5.9 by axis. Of two sites it is on the one that is lowest at a charge of +1, by 0.09 eV in PBEsol. Its other charges were started only there, and on another site its levels may differ.", "The remaining notes are on the crystal's structure and ground state.", "The gap in r²SCAN+rVV10 is typically 20 to 30% too narrow, by our tests.", "With spin–orbit coupling a gap in r²SCAN+rVV10 is usually too narrow, so it needn't be nearer the real one than the gap without."], "caution": "Some of these results are doubtful; see the notes after them.", "structure": {"cell": {"a": 5.33, "c": 17.868}, "sites": [["Cs", "3a", 0, 0, 0], ["Rb", "3a", 0, 0, 0.4905], ["Pt", "3a", 0, 0, 0.7427], ["H", "3a", 0, 0, 0.6494], ["H", "3a", 0, 0, 0.8348]], "relaxed_in": "r²SCAN+rVV10", "starting_structure": "a calculated one from the Open Quantum Materials Database"}, "values": {"host_band_gap_eV": 3.23, "stable_charges": [1, 0, -1], "transition_levels": [{"charges": "+1/0", "above_valence_band_eV": 1.23, "below_conduction_band_eV": 2.0}, {"charges": "0/-1", "above_valence_band_eV": 2.96, "below_conduction_band_eV": 0.27}], "formation_energy_with_fermi_level_at_valence_band_top_eV": {"+1": -0.4, "0": 0.83, "-1": 3.8}, "formation_energy_with_fermi_level_in_mid_gap_eV": 0.83, "growth_for_these_energies": {"favours_the_defect": "most", "chemical_potentials_from_elements_at_0_K_eV": {"H": -0.72}, "in_equilibrium_with": ["the phases into which the crystal would decompose, in its place", "elemental Rb", "solid RbPt₂ (structure by analogy)", "solid Rb₂PtH₄ from the Materials Project"]}, "unpaired_electrons": {"+1": 0, "0": 1, "-1": 0}, "capture_of_a_carrier": {"charge_before": 1, "captures": "electron", "zero_phonon_line_eV": 2.0, "relaxation_energy_eV": 1.03, "mean_phonon_energy_meV": 62, "huang_rhys_factor": null, "classical_barrier_to_nonradiative_capture_eV": 0.23, "emission_peak_if_radiative_eV": 0.97, "emission_width_at_300_K_eV": 0.65}}, "ground_state": {"method": "r²SCAN+rVV10", "program": "our DFT code", "energy_above_hull_meV_per_atom": 24, "magnetic_order": "none"}, "notes_on_the_results": {"notes": ["Aligned by the mean electrostatic potential, HSE06's valence-band top lies 0.37 eV below r²SCAN+rVV10's, and its conduction-band bottom 0.39 eV above r²SCAN+rVV10's, whose gap is 2.47 eV with the supercell's settings. These values leave out spin–orbit coupling, which narrows the ground state's gap by 0.45 eV. Unless it is said below, a deep level stays put while those edges move, so its depth changes by that edge's shift.", "At a charge of +1, one H atom nearby moves 1.5 Å, to lie between two empty sites, and then has 1 Pt at 1.55 Å. At a charge of 0, with one unpaired electron and 63% of the atoms' spin on one Pt, its nearest Pt (at first 1.65 Å away) moves about 0.15 Å inwards. At a charge of −1, its nearest Pt (at first 1.65 Å away) moves by under 0.05 Å on average.", "These energies put the crystal 24 meV per atom above its competing phases of other formulas, which is within the functional's error, so it is taken as level with them, which narrows the chemical potentials' range or fixes them.", "At a charge of +1 the defect can capture an electron from the conduction-band bottom, which frees 2.00 eV. The atoms then move, by 17.5 amu^½ Å in mass-weighted distance, and give 1.03 eV to phonons, so the emission peaks at 0.97 eV. Of that relaxation, 0.22 eV is the correction for the cell's size, mostly for the ions' polarisation beyond it. The motion and its forces are only those within the cell. By the forces that set off that motion, the phonons' mean energy is 62 meV, and so the Huang–Rhys factor is 17. That makes the band 0.60 eV wide at half its height in the cold, and 0.65 eV at 300 K. The two states' parabolas cross 0.23 eV up, which is the classical barrier to capture without light. Any error in HSE06's gap passes into these energies. Stiff modes rule the phonons' mean energy, and far softer ones the atoms' motion, so that Huang–Rhys factor can't be trusted. In our tests in GaN, this method's emission peaks were 0.15 to 0.9 eV too low.", "H₂ is taken as no richer than at 1000 K and 1 bar, and all else is at 0 K. With the Fermi level less than 0.40 eV above the valence-band top its energy is below zero, so it would form until it had pushed the Fermi level back.", "The level (0/−1) lies inside r²SCAN's own conduction band, and would leave the gap if it moved with that edge to HSE06's. Only the nearest neighbours are listed, so longer bonds may be left out. In such a compound of Pt, HSE06's gap may be too wide as well as too narrow, and the levels' depths err with it. The edges' error also passes into the formation energies of charged states, and of those with a shallow or localised carrier."], "on_the_method": {"known_error": "This sort of defect wasn't checked systematically, but donors' levels deeper than 0.1 eV were 0.4 eV from measured ones on average, and anion vacancies' 0.6 eV; formation energies were 0.5 eV off for Schottky and Frenkel pairs, nearly all in halides, and a like calculation of neutral oxygen vacancies was 0.8 eV off."}}, "run_times": {"this_property": ["Our DFT code, r²SCAN single point, 2 runs (5 atoms): 4 s (108 k-points) and 7 s (245 k-points) on 4 vCPUs (AMD EPYC).", "Our DFT code, r²SCAN single point with band energies, 4 runs (5 atoms): from 4 s (196 k-points, bands at 4 k-points) to 8 s (108 k-points, bands at 38 k-points) on 4 vCPUs (AMD EPYC), summing to 27 s.", "Our DFT code, HSE06 single point with band energies, 2 runs (5 atoms, 108 k-points): 18 s (bands at 1 k-point) and 50 s (bands at 2 k-points) on 16 vCPUs.", "Our DFT code, r²SCAN DFPT Γ-point phonons, permittivity and Born charges with their ground state (5 atoms, 100 k-points, further k-points of its own for the field's response): 19 s on 4 vCPUs (AMD EPYC).", "pydefect, finite-size charge corrections, 11 runs: 1 to 3 s each on 4 vCPUs, summing to 24 s.", "Its runs, timed or not, include those on the perfect crystal, and any on an element, but not those behind its hull of competing phases."]}}